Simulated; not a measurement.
{"formula": "LiDyO2", "space_group": "P2_1/c", "property": "orbital make-up of the electronic states", "method": {"name": "r²SCAN, with Löwdin's projections of the states", "program": "our DFT code", "known_error": "In our tests on 61 crystals, our DFT code and VASP agreed within 0.05 eV on a centre and 1 point on a share nine times in ten, but another choice of orbitals often changes a share by 10 to 60% of itself, and typically moves a centre by 0.1 eV, or by 0.3 for an early metal's d and 0.7 for a metal's p."}, "notes": ["Our DFT code projects the states on free atoms' orbitals, made orthogonal by Löwdin's method, and our own script averages over energy, so counts and shares are approximate.", "A shell's centre is the mean energy of the middle 80% of its filled states, over all its element's atoms, and its marks are the means around their 10% and 90% points. Its count includes its share of the bonds, so a formally empty shell has one too.", "What a shell has below the lowest energy that is counted, as in the 2s bands of N, O and F, is left out, so its count can be short.", "Energies are from the valence-band top, and states are counted down to −12 eV. A shell may have gaps between its marks, so its centre is a mean and needn't be a level. Weight in a distant band can pull a mark far out, and the centre too.", "The shares of the highest filled and the lowest empty state are means over any states that are degenerate with them. Those within 0.3 eV can differ, since a flatter band nearby can outweigh that state.", "The d shell of Dy is wide enough to take in part of the neighbours' states, so its weight in the filled states can be too high.", "The remaining notes are on the crystal's structure and ground state.", "A real form can lie above another if it is made at high pressure or temperature. DFT can also misrank two forms, as r²SCAN puts rutile above anatase, and hcp Co above bcc.", "Dy is calculated as trivalent, with its 4f electrons held in the core, so their moment and levels are left out. Its PAW file is pslibrary's, regenerated with an added f projector that was set by agreement with VASP.", "The gap in r²SCAN is usually too narrow, but the 4f levels that are left out, above all Pr's and Tb's, can really lie inside a wide gap, and make the real one narrower still."], "caution": "Some of these results are doubtful; see the notes after them.", "values": {"filled_shells": {"Dy 5d": {"electrons_per_atom": 1.3, "centre_eV": -2.02, "lower_mark_eV": -2.8, "upper_mark_eV": -1.1}, "O 2p": {"electrons_per_atom": 5.0, "centre_eV": -1.42, "lower_mark_eV": -2.5, "upper_mark_eV": -0.4}}, "shares_within_0.3_eV_of_the_valence_band_top_percent": {"O 2p": 95, "Dy 5d": 2, "the rest": 3}, "shares_within_0.3_eV_of_the_conduction_band_bottom_percent": {"O 2p": 3, "Dy 5d": 1, "the rest": 96}, "shares_of_the_highest_filled_state_percent": {"O 2p": 96, "Dy 5d": 1, "the rest": 3}, "shares_of_the_lowest_empty_state_percent": {"Dy 5d": 1, "the rest": 99}}, "structure": {"cell": {"a": 6.207, "b": 6.085, "c": 6.314, "beta": 119.75}, "sites": [["Li", "4e", 0.2018, 0.1594, 0.4251], ["Dy", "4e", 0.2696, 0.6321, 0.526], ["O", "4e", 0.0491, 0.6068, 0.7365], ["O", "4e", 0.4834, 0.1784, 0.1436]], "relaxed_in": "r²SCAN", "starting_structure": "a calculated one from the Materials Project"}, "ground_state": {"method": "r²SCAN", "program": "our DFT code", "energy_above_hull_meV_per_atom": 13, "magnetic_order_without_4f_moments": "none"}, "notes_on_the_results": {"notes": ["The rest of the states lies in shells that aren't named, such as most elements' outer s, or in no orbital, as between the atoms. At the conduction-band bottom it is so large that the named shells are a poor description. Most metals' empty p shells aren't projected on, so their neighbours' counts and shares take in part of that weight.", "The remaining notes are on the crystal's structure and ground state.", "The crystal lies 13 meV per atom above another structure of this formula, one from the Materials Project in space group Pnma."]}, "run_times": {"this_property": ["Our DFT code, r²SCAN single point with density of states (16 atoms, 100 k-points, 900-point k-mesh for the density of states): 29 s on 16 vCPUs (AMD EPYC)."]}}